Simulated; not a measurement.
{"film": "amorphous In–Zn oxide (In:Zn = 1:1)", "defect": "an oxygen vacancy", "method": "Plane-wave PAW DFT in VASP 6.6.1, with the potentials In_d, Ga_d_GW, Zn, O and H, at 450 eV, in a periodic amorphous cell of about 72 metal atoms, made self-consistent at the one k-point (¼, ¼, ¼). Each run begins with a rough one in PBEsol, which in a charged cell gives a BRMIX warning, as it starts from neutral atoms. Every run is a single point at a structure that r²SCAN relaxed in our DFT code, in a cell that a learned potential had quenched. A defect's structure is a minimum from a search about one site. It needn't be the lowest there, nor its charge the stable one. The cell has one defect for about 100 O, and a uniform background cancels any charge. Its O are matched to the perfect film's by the least movement, which also names any vacant site, and a distance from the defect is from the nearest of that site and its H. r²SCAN and LAK are meta-GGAs, and HSE06 is a screened hybrid. A quadrupole coupling, as NMR sees it, is C_Q = eQV_zz/h, where V_zz is the largest principal value in size of the electric field gradient at the nucleus, with the atoms at rest and no spin. η is that tensor's asymmetry, from 0 to 1, and near 1 the sign of C_Q means little. Q is 2.85783 for ²H, −25.58 for ¹⁷O, 772 for ¹¹⁵In, 107 for ⁷¹Ga and 122 for ⁶⁷Zn, in mb (Pyykkö, Mol. Phys. 116, 1328, 2018), the last good to 8%. The cores are frozen, so their polarisation is left out. The atoms described are any H, any hydroxyl's O, the nearest metal to any H on metal and, where electrons are trapped, the nearby metal or pair of metals whose spheres gain most s electrons in r²SCAN. Beside an H, those must also match the metals that hold the electrons in our DFT code. If that leaves no O or no metal, the most changed one is added, which is that within 4 Å whose 1s level the defect moves most, up or down. In, Ga and Zn count as bonded to O within 2.65, 2.35 and 2.5 Å, and to H within 2.45, 2.2 and 2.25, and H to O within 1.3.", "film's_making": "The film is modelled by 7 cubic, periodic and stoichiometric cells of 162 atoms, with no surface and no hydrogen of their own. A learned potential cooled each from a melt, at 10 K/ps from 1,900 to 700 K, at no pressure. 5 more of this film's cells were dropped for beginning to crystallise. r²SCAN relaxed the cells to zero pressure, though a cube keeps a shear stress of about 1 GPa, and aged them: it put a vacancy (neutral, and +2) or a proton at each O, or a hydride beside each metal atom, relaxed, undid that and relaxed again, and kept any form that was over 0.04 eV lower with no O–O or metal–metal bond. A wider search can still find lower ones. A sputtered or ALD film isn't made so, and its structure may differ.", "known_errors": "Against PySCF's r²SCAN with all electrons in 11 small molecules, the gradients at In, Ga and Zn were on average 10 to 12% too small with the usual potentials, and 2 to 4% with semicore ones, which free the next s and p shells. With either they were about 4% too small at O, and 3% too large at H. In four cells of amorphous InGaZnO₄, semicore potentials raised In's by 10%, Ga's by 9% and Zn's by 4%. No value here is corrected for that. In five defects' cells with the usual potentials, a cutoff of 600 eV or four k-points moved an element's in r²SCAN by under 1% on average. No larger cell was tried, and no second code has repeated a film.", "lab_check": "Against seven measured couplings of Zn, Ga and O in crystalline oxides and hydroxides, r²SCAN's median miss was 20%, which misses our bar of 15%, LAK's 20% and HSE06's 18%. r²SCAN's were 20 to 26% too small at three Ga, 43% at the one Zn, and up to 17% too large at three O. With semicore potentials, which we tried afterwards, its median miss was 18%. We found none at In or H, or in a film.", "series": "Quadrupole couplings: oxygen vacancies in amorphous In–Zn oxide (In:Zn = 1:1)", "cell": {"name": "cell 3, site 153, from a later search", "atoms_with_no_defect": "In36 Zn36 O90", "side_Å": 12.68, "film's_density_g/cm³": 6.32}, "charge": "+2", "metals_about_the_vacant_site_in_the_perfect_film": "In3Zn", "atoms_within_4_Å_of_the_defect_or_described_below,_by_their_numbers_in_this_cell,_xyz_in_Å": "the vacant site: 0.00 0.00 0.00; O 110: -1.02 1.63 0.08; In 9: 0.02 0.72 -1.87; O 99: 1.83 -0.17 -1.10; Zn 52: 1.78 -1.06 0.79; In 22: 0.41 1.70 1.57; O 74: 0.79 -0.24 2.27; In 14: -1.27 -2.12 -0.18; O 101: -0.91 -1.23 -2.08; O 119: 0.75 -2.69 0.29; O 107: -2.95 -0.85 -0.19; O 124: 2.31 2.17 0.80; O 148: -2.20 1.27 -2.21; O 157: 0.70 2.87 -1.83; In 25: -3.29 1.26 -0.23; O 113: -1.45 -2.73 1.90; Zn 53: -2.79 -0.57 -2.38; In 26: 3.69 0.70 -0.32; In 8: -0.91 3.62 -0.76; O 106: 3.70 -0.92 1.03", "nuclei": [{"nucleus": "¹⁷O of atom 119", "is": "the most changed O within 4 Å", "neighbours_(and_how_many_O_each_metal_has)": "Zn at 1.99 Å (4 O), In at 2.13 Å (5 O), In at 2.14 Å (5 O), In at 2.15 Å (5 O)", "from_the_defect_Å": 2.81, "in_the_perfect_film": "Zn at 1.94 Å (5 O), In at 2.09 Å (5 O), In at 2.19 Å (6 O), In at 2.19 Å (6 O)", "moved_from_there_Å": 0.06, "in_the_perfect_film_in_r²SCAN": {"C_Q_MHz": 2.25, "η": 0.49}, "C_Q_MHz": {"r²SCAN": 1.44, "LAK": 1.36, "HSE06": 1.55}, "η": {"r²SCAN": 0.61, "LAK": 0.63, "HSE06": 0.62}}, {"nucleus": "¹¹⁵In of atom 14", "is": "the most changed metal within 4 Å", "neighbours": "O at 2.10, 2.11, 2.12, 2.15 and 2.17 Å; nearest metal Zn at 3.09 Å", "from_the_defect_Å": 2.48, "in_the_perfect_film": "O at 2.16, 2.16, 2.18, 2.19, 2.23 and 2.25 Å; nearest metal Zn at 2.96 Å", "moved_from_there_Å": 0.29, "in_the_perfect_film_in_r²SCAN": {"C_Q_MHz": 122, "η": 0.68}, "C_Q_MHz": {"r²SCAN": 173, "LAK": 170, "HSE06": 183}, "η": {"r²SCAN": 0.66, "LAK": 0.65, "HSE06": 0.66}}], "other_atoms_within_4_Å": {"columns": "the atom (and its neighbours), its distance from the defect in Å, C_Q in MHz in the perfect film in r²SCAN, the same here in r²SCAN, LAK and HSE06, and η here in r²SCAN", "rows": ["O 110 (In4) 1.92 2.37 -2.81 -2.61 -2.96 0.47", "In 9 (6 O) 2.00 -222 130 129 138 0.56", "O 99 (In3Zn) 2.14 3.63 -3.29 -3.06 -3.54 0.77", "Zn 52 (4 O, was 5 O) 2.21 -20.7 20.9 21.3 21.1 0.40", "In 22 (4 O, was 5 O) 2.35 -383 -151 -149 -160 0.74", "O 74 (In2Zn, was In3Zn) 2.42 3.84 4.36 4.01 4.63 0.51", "O 101 (In2Zn2) 2.58 1.83 2.65 2.54 2.77 0.44", "O 107 (In2Zn2) 3.08 3.57 3.50 3.25 3.68 0.74", "O 124 (In4) 3.27 2.65 -2.56 -2.39 -2.71 0.46", "O 148 (In3Zn, was In4Zn) 3.37 3.39 -2.41 -2.29 -2.58 0.74", "O 157 (In3Zn) 3.47 -1.94 1.68 1.62 1.80 0.73", "In 25 (5 O, was 6 O) 3.53 103 186 184 199 0.93", "O 113 (In3Zn) 3.63 -1.18 -1.44 -1.47 -1.43 0.24", "Zn 53 (5 O) 3.72 -22.3 -28.4 -28.8 -29.8 0.64", "In 26 (6 O, was 5 O) 3.77 278 194 193 204 0.61", "In 8 (4 O, was 5 O) 3.81 -297 -326 -323 -350 0.48", "O 106 (In2Zn2) 3.95 3.79 3.40 3.17 3.61 0.74"]}, "run_times": ["r²SCAN ground state, with core levels and field gradients, in VASP, 2 runs (161 to 162 atoms): 630 to 647 s each on 16 vCPUs (AMD EPYC, Intel Xeon).", "LAK ground state, with core levels and field gradients, in VASP (161 atoms): 942 s on 16 vCPUs (Intel Xeon).", "HSE06 ground state, with core levels and field gradients, in VASP (161 atoms): 2,503 s on 16 vCPUs (AMD EPYC)."]}